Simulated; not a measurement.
{"formula": "NiRh4Al3", "space_group": "P4/mmm", "property": "surface energy and work function", "of": {"face": "(1 0 0)", "terminations": ["Rh2Al2, with NiRh2Al at 2.09 Å beneath it as cut", "NiRh2Al, with Rh2Al2 at 2.09 Å beneath it as cut"]}, "method": {"name": "r²SCAN on a slab", "program": "dft", "known_error": "In our r²SCAN tests on four faces of Fe and Ni, work functions were 0.25 to 1.0 eV too low, and Fe's mean surface energy matched measurement; other magnets' are untested."}, "notes": ["The slab was started in the crystal's magnetic order, and no other was tried at the face.", "The surface stress is rough: in our test on one face of a metal, it went from 0.8 to 1.9 N/m with the mesh and the thickness.", "The moments are sizes, for each element's outermost atoms, however deep those lie. Each is within a sphere whose radius is about 0.4 of its atom's shortest bond, so a change in that bond at the face changes the value by that alone.", "The slab's two sides differ, so its energy and stress are their means, and any pair of numbers is in the order of the terminations.", "The slab is bare and stoichiometric. A learned potential (PET-OMat) chose its cut and starting positions, from which r²SCAN relaxed it, with its middle held. A reconstruction may have been missed, and no other thickness was tried.", "The remaining notes are on the crystal's structure and ground state.", "r²SCAN can give a metal moments that are too large, or that the real one lacks, and can choose the wrong order."], "caution": "The crystal's structure or ground state is in some doubt; see the notes after the results.", "structure": {"cell": {"a": 4.194, "c": 5.929}, "sites": [["Ni", "1a", 0, 0, 0], ["Rh", "4i", 0, 0.5, 0.2517], ["Al", "1b", 0, 0, 0.5], ["Al", "1c", 0.5, 0.5, 0], ["Al", "1d", 0.5, 0.5, 0.5]], "relaxed_in": "r²SCAN", "starting_structure": "a calculated one from the Alexandria database", "slab": {"atoms": 32, "thickness_A": 16.7, "surface_cell": {"a": 4.2, "b": 5.93, "gamma": 90.0}}}, "values": {"mean_surface_energy_J_per_m2": 2.17, "work_function_eV": [4.85, 4.81], "mean_tensile_surface_stress_averaged_over_directions_N_per_m": 3.2, "outer_atoms_move_out_from_slab_middle_A": [{"Rh": -0.06, "Al": 0.02}, {"Ni": 0.0, "Rh": -0.1, "Al": 0.04}], "moment_within_spheres_of_topmost_atoms_μB": [{"Ni": 1.06}, {"Ni": 1.11}], "their_moment_within_spheres_in_the_crystal_μB": [{"Ni": 1.13}, {"Ni": 1.13}]}, "ground_state": {"method": "r²SCAN", "program": "dft", "energy_above_hull_meV_per_atom": 5, "magnetic_order": "ferromagnetic", "kind_of_order_is_decided_in_this_method": false}, "notes_on_the_results": {"notes": ["The cut breaks 24.1 Rh–Al (2.56 to 2.57 Å), 16.1 Rh–Rh (2.97 Å), 8.0 Al–Al (2.97 Å), 8.0 Ni–Al (2.97 Å) and 8.0 Ni–Rh (2.57 Å) bonds per nm², for the two new faces together.", "The remaining notes are on the crystal's structure and ground state.", "The magnetic order is undecided, since an order that lay near or below parallel spins in rougher runs has no final run on this structure."]}, "run_times": {"this_property": ["The learned potential PET-OMat, first guess at the structure, which DFT may not use (16 atoms): 10 s on 4 vCPUs (AMD EPYC).", "The learned potential PET-OMat, screening and relaxations of candidate slabs, 5 runs: from 21 s (at most 96 atoms, 1 face) to 75 s (at most 96 atoms, 11 faces) on 16 vCPUs, summing to 3.4 min.", "r²SCAN relaxation in a fixed cell, 5 runs (spin-polarised, cell with vacuum): from 52 s (32 atoms, 45 k-points, 4 steps) to 4.6 min (48 atoms, 25 k-points, 5 steps) on 16 vCPUs, summing to 12 min.", "r²SCAN single point, 8 runs (spin-polarised): from 27 s (16 atoms, 1,040 k-points) to 3.6 min (32 atoms, 130 k-points, cell with vacuum) on 16 vCPUs, summing to 16 min.", "Together these used 8.5 vCPU-hours.", "These runs were for 5 cuts of its faces together."]}}